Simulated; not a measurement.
{"formula": "Ba3YZr2O9", "space_group": "P-3m1", "property": "electric field gradients and quadrupole couplings", "method": {"name": "r²SCAN", "program": "dft", "known_error": "In our tests on 74 crystals, none a known magnet or with a U, 83 quadrupole couplings lay typically 10% from the measured ones, but small ones can be far off, and in four salts with nearly degenerate d orbitals Fe's Mössbauer splittings were mostly 1.6 to 3 times too large."}, "notes": ["The gradients are for atoms at rest. Vzz is the tensor's principal value of largest size. A coupling is the size of eQVzz/h, for the isotope's tabulated quadrupole moment Q (Stone, IAEA, INDC(NDS)-0833, 2021). A site's number counts its element's sites in the structure's order.", "The gradients are those of the magnetic state, whose order, uneven filling of the orbitals or slight distortion can give a site a gradient or an asymmetry that the structure's symmetry forbids. Where it makes a site's atoms differ, the largest is given. An NQR line leaves out the hyperfine field of that order, which would split it.", "The remaining notes are on the crystal's structure and ground state.", "r²SCAN can give a metal moments that are too large, or that the real one lacks, and can choose the wrong order."], "caution": "Some of these results are doubtful; see the notes after them.", "values": {"sites": {"Ba1": {"Vzz_1e21_V_per_m2": 0.18, "asymmetry": 0.0, "isotope": "137Ba", "quadrupole_coupling_size_MHz": 1.05, "highest_NQR_line_MHz": 0.523}, "Ba2": {"Vzz_1e21_V_per_m2": 0.06, "asymmetry": 0.0, "isotope": "137Ba", "quadrupole_coupling_size_MHz": 0.366, "highest_NQR_line_MHz": 0.183}, "Y": {"Vzz_1e21_V_per_m2": -1.24, "asymmetry": 0.0}, "Zr": {"Vzz_1e21_V_per_m2": 0.47, "asymmetry": 0.0, "isotope": "91Zr", "quadrupole_coupling_size_MHz": 1.98, "highest_NQR_line_MHz": 0.595}, "O1": {"Vzz_1e21_V_per_m2": -2.79, "asymmetry": 0.09, "Vzz_axis": "towards a neighbouring Zr", "isotope": "17O", "quadrupole_coupling_size_MHz": 1.73, "highest_NQR_line_MHz": 0.517}, "O2": {"Vzz_1e21_V_per_m2": -4.1, "asymmetry": 0.0, "Vzz_axis": "along its bonds to Y and Zr", "isotope": "17O", "quadrupole_coupling_size_MHz": 2.54, "highest_NQR_line_MHz": 0.761}}}, "structure": {"cell": {"a": 6.046, "c": 7.419}, "sites": [["Ba", "1a", 0, 0, 0], ["Ba", "2d", "1/3", "2/3", 0.3339], ["Y", "1b", 0, 0, 0.5], ["Zr", "2d", "1/3", "2/3", 0.8361], ["O", "3e", 0.5, 0, 0], ["O", "6i", 0.1722, 0.8278, 0.6758]], "relaxed_in": "r²SCAN", "starting_structure": "a calculated one from the Alexandria database"}, "ground_state": {"method": "r²SCAN", "program": "dft", "energy_above_hull_meV_per_atom": 60, "magnetic_order": "ferromagnetic", "kind_of_order_is_decided_in_this_method": false}, "notes_on_the_results": {"notes": ["By Löwdin's projections, O1's p orbital along the axis of Vzz holds 1.68 electrons, and the two across it 1.65 each on average; O2's p orbital along the axis of Vzz holds 1.69 electrons, and the two across it 1.63 each on average. These counts move charge from anions to cations, so they compare only between sites with like neighbours, and to about 0.03 electron. In our tests an imbalance of under 0.2 electron followed the gradient poorly.", "At Ba1, Ba2, Y and Zr, a coarser mesh of k-points may change the gradient by up to a quarter, or by 0.04 × 10²¹ V/m² where it is small.", "The remaining notes are on the crystal's structure and ground state.", "The magnetic order is undecided, since the lowest states are too close to rank with confidence.", "The ground state's Fermi level lies about 0.2 eV below a gap of about 4.2 eV, with 1 hole between them for every 15 atoms. The crystal's carriers and moments are those of holes in its anions' p bands. A functional without exact exchange spreads such holes too far, and so can a hybrid on the same symmetric structure. A real crystal would probably trap them, on single anions or in bonds between two, and not be a magnetic metal."]}, "run_times": {"this_property": ["r²SCAN single point with electric field gradients, 2 runs (15 atoms, spin-polarised): 26 s (448 k-points) and 42 s (972 k-points) on 16 vCPUs (AMD EPYC).", "r²SCAN single point (15 atoms, 448 k-points, spin-polarised): 30 s on 16 vCPUs (AMD EPYC).", "Together these used 26 vCPU-minutes."]}}